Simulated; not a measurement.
{"series": "Guests between the atoms in CeO2 (Fm-3m)", "what_changes": "the guest", "about": "These values are gathered from the members' own records, and the series may have further members that aren't given here. A pair of members is compared in the methods that have both. The methods disagree on it if two put it in opposite orders, each by more than any stated margin, and it's otherwise too close to tell if one is within that margin. Signs are counted likewise. A percentage is null where the mean size is within the margin. Agreement between methods doesn't show that they're right.", "quantities": [{"quantity": "the donor level, at which it stops being positive, in eV below the conduction-band bottom", "methods_and_checks": ["Each member is one guest atom in a supercell at one k-point, corrected for the cell's size, and usually by a larger cell in r²SCAN, which in narrow gaps has four. With VASP its structures were searched for in PBEsol and relaxed in r²SCAN, with rVV10 where that is named. The hybrids HSE06 and DD-RSH-CAM, in our DFT code, start mainly from those and from each other's, and r²SCAN's levels are set against HSE06's band edges, so the three aren't independent. Spin–orbit coupling is left out. Where an element has several sites, members may be on different ones. A value that isn't settled is left out, and the members' own records have further doubts. On 104 measured levels r²SCAN was 14% of the gap off on average, which passed our mark. It missed on 3d metals on a site and in Ge. On 105 measured levels HSE06 was 13% of the gap off on average, which passed our mark. It missed on 3d metals on a site, on interstitials and in Ge. On 98 measured levels DD-RSH-CAM was 16% of the gap off on average, which passed our mark. It missed on 3d metals on a site, on interstitials, in Ge, on single acceptors, on interstitial hydrogen and on 3d metals. The tests of the method as it's run here weren't blind: the calculation, and our rules for which values count, were refined after results on those cases had been seen, though nothing was fitted to them. In earlier blind tests against measurement, all three passed our mark on hydrogen and missed it on single donors, and r²SCAN passed it on 3d metals and missed it on single acceptors. A level in the gap is never negative, so the tally of signs says nothing here."], "members": [{"member": "H", "note": "It rests on a trapped carrier's orbital in r²SCAN.", "r²SCAN": 0.51, "HSE06": 0.71, "DD-RSH-CAM": 1.78}, {"member": "Li", "note": "None is counted, though there may be one, in r²SCAN. It isn't settled in HSE06 and DD-RSH-CAM."}, {"member": "B", "note": "None is counted, though there may be one, in r²SCAN. It isn't settled in HSE06 and DD-RSH-CAM."}, {"member": "N", "note": "It is (+1/−1) in each method. It was also given starting structures that our other runs suggested, which other members may have lacked. At a charge of −3 it has taken one O's site in r²SCAN, so the atom without a site is the host's.", "r²SCAN": 1.37, "HSE06": 1.12, "DD-RSH-CAM": 2.22}, {"member": "F", "note": "It is (+1/−1) in each method. At a charge of +3 and +1 it has taken one O's site in r²SCAN, so the atom without a site is the host's.", "r²SCAN": 2.21, "HSE06": 1.91, "DD-RSH-CAM": 2.99}, {"member": "Na", "note": "None is counted, though there may be one, in r²SCAN. It isn't settled in HSE06 and DD-RSH-CAM."}, {"member": "Al", "note": "None is counted, though there may be one, in r²SCAN. It isn't settled in HSE06 and DD-RSH-CAM."}, {"member": "Si", "note": "None is counted, though there may be one, in r²SCAN. It isn't settled in HSE06 and DD-RSH-CAM."}, {"member": "P", "note": "It is (+4/−1) in DD-RSH-CAM. It isn't settled in r²SCAN and HSE06.", "DD-RSH-CAM": 1.33}, {"member": "Cl", "note": "It is (+1/−1) in each method. It was also given starting structures that our other runs suggested, which other members may have lacked. At a charge of +3 and +1 it has taken one O's site in r²SCAN, so the atom without a site is the host's.", "r²SCAN": 2.03, "HSE06": 1.69, "DD-RSH-CAM": 2.69}, {"member": "Ar", "note": "It is (+2/0) in each method. It has no larger supercell. It was also given starting structures that our other runs suggested, which other members may have lacked. At a charge of +2 it has taken one O's site in r²SCAN, so the atom without a site is the host's. Its charges are probably the host's.", "r²SCAN": 2.73, "HSE06": 2.42, "DD-RSH-CAM": 3.5}, {"member": "K", "note": "It rests on a trapped carrier's orbital in r²SCAN.", "r²SCAN": 0.42, "HSE06": 0.69, "DD-RSH-CAM": 1.78}, {"member": "Ti", "note": "A spread carrier makes it less sure in HSE06. None is counted, though there may be one, in r²SCAN.", "HSE06": 0.66, "DD-RSH-CAM": 1.06}, {"member": "Cr", "note": "None is counted, though there may be one, in r²SCAN. It isn't settled in HSE06 and DD-RSH-CAM."}, {"member": "Fe", "note": "It is (+2/0) in DD-RSH-CAM. A spread carrier makes it less sure in HSE06. It isn't settled in r²SCAN.", "HSE06": 0.6, "DD-RSH-CAM": 1.63}, {"member": "Ni", "note": "It is (+2/0) in DD-RSH-CAM.", "r²SCAN": 0.48, "HSE06": 0.39, "DD-RSH-CAM": 1.46}, {"member": "As", "note": "It is (+2/0) in HSE06 and DD-RSH-CAM. None is counted, though there may be one, in r²SCAN.", "HSE06": 0.58, "DD-RSH-CAM": 1.52}, {"member": "Mo", "note": "None is counted, though there may be one, in r²SCAN. It isn't settled in HSE06 and DD-RSH-CAM."}, {"member": "Ru", "note": "None is counted, though there may be one, in r²SCAN. It isn't settled in HSE06 and DD-RSH-CAM."}, {"member": "Pd", "r²SCAN": 1.11, "HSE06": 0.77, "DD-RSH-CAM": 1.84}, {"member": "Ag", "note": "None is counted, though there may be one, in r²SCAN. It isn't settled in HSE06 and DD-RSH-CAM."}, {"member": "W", "note": "None is counted, though there may be one, in r²SCAN. It isn't settled in HSE06 and DD-RSH-CAM."}, {"member": "Pt", "note": "None is counted, though there may be one, in r²SCAN. It isn't settled in HSE06 and DD-RSH-CAM."}, {"member": "Au", "note": "It isn't settled in r²SCAN.", "HSE06": 0.65, "DD-RSH-CAM": 1.69}], "agreement": {"margin": 0.05, "all methods": {"on_each_member's_sign": {"agree": 12, "disagree": 0}, "on_each_pair's_order": {"agree": 54, "disagree": 4, "too_close_to_tell": 8}}, "HSE06 against DD-RSH-CAM": {"on_each_member's_sign": {"agree": 12, "disagree": 0}, "on_each_pair's_order": {"agree": 56, "disagree": 3, "too_close_to_tell": 7}, "mean_difference": -0.998, "mean_absolute_difference_as_percent_of_the_mean_size": 49.5, "mean_absolute_difference_in_changes_between_members_as_percent_of_their_mean_size": 19.1}, "r²SCAN against DD-RSH-CAM": {"on_each_member's_sign": {"agree": 8, "disagree": 0}, "on_each_pair's_order": {"agree": 25, "disagree": 1, "too_close_to_tell": 2}, "mean_difference": -0.925, "mean_absolute_difference_as_percent_of_the_mean_size": 40.5, "mean_absolute_difference_in_changes_between_members_as_percent_of_their_mean_size": 35.4}}}, {"quantity": "the acceptor level, at which it turns negative, in eV above the valence-band top", "methods_and_checks": ["Each member is one guest atom in a supercell at one k-point, corrected for the cell's size, and usually by a larger cell in r²SCAN, which in narrow gaps has four. With VASP its structures were searched for in PBEsol and relaxed in r²SCAN, with rVV10 where that is named. The hybrids HSE06 and DD-RSH-CAM, in our DFT code, start mainly from those and from each other's, and r²SCAN's levels are set against HSE06's band edges, so the three aren't independent. Spin–orbit coupling is left out. Where an element has several sites, members may be on different ones. A value that isn't settled is left out, and the members' own records have further doubts. On 104 measured levels r²SCAN was 14% of the gap off on average, which passed our mark. It missed on 3d metals on a site and in Ge. On 105 measured levels HSE06 was 13% of the gap off on average, which passed our mark. It missed on 3d metals on a site, on interstitials and in Ge. On 98 measured levels DD-RSH-CAM was 16% of the gap off on average, which passed our mark. It missed on 3d metals on a site, on interstitials, in Ge, on single acceptors, on interstitial hydrogen and on 3d metals. The tests of the method as it's run here weren't blind: the calculation, and our rules for which values count, were refined after results on those cases had been seen, though nothing was fitted to them. In earlier blind tests against measurement, all three passed our mark on hydrogen and missed it on single donors, and r²SCAN passed it on 3d metals and missed it on single acceptors. A level in the gap is never negative, so the tally of signs says nothing here."], "members": [{"member": "H", "note": "None was found in HSE06. It isn't settled in r²SCAN.", "DD-RSH-CAM": 4.69}, {"member": "Li", "note": "None is counted, though there may be one, in r²SCAN. It isn't settled in HSE06 and DD-RSH-CAM."}, {"member": "B", "note": "None is counted, though there may be one, in each method."}, {"member": "N", "note": "It is (+1/−1) in each method. It was also given starting structures that our other runs suggested, which other members may have lacked. At a charge of −3 it has taken one O's site in r²SCAN, so the atom without a site is the host's.", "r²SCAN": 2.26, "HSE06": 2.51, "DD-RSH-CAM": 2.92}, {"member": "F", "note": "It is (+1/−1) in each method. At a charge of +3 and +1 it has taken one O's site in r²SCAN, so the atom without a site is the host's.", "r²SCAN": 1.42, "HSE06": 1.72, "DD-RSH-CAM": 2.15}, {"member": "Na", "note": "None is counted, though there may be one, in r²SCAN. It isn't settled in HSE06 and DD-RSH-CAM."}, {"member": "Mg", "note": "None is counted, though there may be one, in r²SCAN. It isn't settled in HSE06 and DD-RSH-CAM."}, {"member": "Al", "note": "None is counted, though there may be one, in r²SCAN. It isn't settled in HSE06 and DD-RSH-CAM."}, {"member": "Si", "note": "None is counted, though there may be one, in r²SCAN. It isn't settled in HSE06 and DD-RSH-CAM."}, {"member": "P", "note": "It is (+4/−1) in DD-RSH-CAM. It isn't settled in r²SCAN and HSE06.", "DD-RSH-CAM": 3.81}, {"member": "Cl", "note": "It is (+1/−1) in each method. It was also given starting structures that our other runs suggested, which other members may have lacked. At a charge of +3 and +1 it has taken one O's site in r²SCAN, so the atom without a site is the host's.", "r²SCAN": 1.6, "HSE06": 1.94, "DD-RSH-CAM": 2.44}, {"member": "Ar", "note": "None is counted, though there may be one, in r²SCAN. It isn't settled in HSE06 and DD-RSH-CAM. It has no larger supercell. It was also given starting structures that our other runs suggested, which other members may have lacked. At a charge of +2 it has taken one O's site in r²SCAN, so the atom without a site is the host's. Its charges are probably the host's."}, {"member": "K", "note": "None is counted, though there may be one, in each method."}, {"member": "Ti", "note": "None is counted, though there may be one, in each method."}, {"member": "Cr", "note": "None is counted, though there may be one, in r²SCAN. It isn't settled in HSE06 and DD-RSH-CAM."}, {"member": "Mn", "note": "None is counted, though there may be one, in each method."}, {"member": "Fe", "note": "None is counted, though there may be one, in each method."}, {"member": "Co", "note": "None is counted, though there may be one, in each method."}, {"member": "Cu", "note": "None is counted, though there may be one, in each method."}, {"member": "Zn", "note": "None is counted, though there may be one, in each method."}, {"member": "As", "note": "None is counted, though there may be one, in r²SCAN.", "HSE06": 3.28, "DD-RSH-CAM": 3.68}, {"member": "Mo", "note": "None is counted, though there may be one, in r²SCAN. It isn't settled in HSE06 and DD-RSH-CAM."}, {"member": "Ru", "note": "None is counted, though there may be one, in r²SCAN. It isn't settled in HSE06 and DD-RSH-CAM."}, {"member": "Pd", "r²SCAN": 2.76, "HSE06": 3.1, "DD-RSH-CAM": 3.55}, {"member": "Ag", "note": "None is counted, though there may be one, in r²SCAN. It isn't settled in HSE06 and DD-RSH-CAM."}, {"member": "W", "note": "None is counted, though there may be one, in r²SCAN. It isn't settled in HSE06 and DD-RSH-CAM."}, {"member": "Pt", "note": "None is counted, though there may be one, in r²SCAN. It isn't settled in HSE06 and DD-RSH-CAM."}, {"member": "Au", "note": "None is counted, though there may be one, in each method."}], "agreement": {"margin": 0.05, "all methods": {"on_each_member's_sign": {"agree": 5, "disagree": 0}, "on_each_pair's_order": {"agree": 10, "disagree": 0}}, "HSE06 against DD-RSH-CAM": {"on_each_member's_sign": {"agree": 5, "disagree": 0}, "on_each_pair's_order": {"agree": 10, "disagree": 0}, "mean_difference": -0.438, "mean_absolute_difference_as_percent_of_the_mean_size": 14.9, "mean_absolute_difference_in_changes_between_members_as_percent_of_their_mean_size": 5.8}, "r²SCAN against DD-RSH-CAM": {"on_each_member's_sign": {"agree": 4, "disagree": 0}, "on_each_pair's_order": {"agree": 6, "disagree": 0}, "mean_difference": -0.755, "mean_absolute_difference_as_percent_of_the_mean_size": 27.3, "mean_absolute_difference_in_changes_between_members_as_percent_of_their_mean_size": 12.8}}}, {"quantity": "formation energy from the elements at 0 K, with the Fermi level in mid-gap, in eV", "methods_and_checks": ["The guest comes from its element at 0 K, and any atom that it replaces returns to its own, so no compound limits their chemical potentials. The Fermi level is in the middle of HSE06's gap, and each method has its own lowest charge there. The elements have r²SCAN's structures and magnetic orders in each method, but for weak moments and moves worth under 0.05 eV, and any change that r²SCAN found in a larger supercell is added in each. Unless it's noted otherwise, the r²SCAN and rev-vdW-DF2 values are VASP's, shifted by our DFT code's difference from it on single points in r²SCAN. The HSE06 value comes from the same code and supercells as its levels, with no dispersion forces. The rev-vdW-DF2 value comes from single points in VASP on r²SCAN's structures and spins, at each charge within 0.5 eV of the lowest in r²SCAN. HSE06's and rev-vdW-DF2's formation energies haven't been checked against measurements."], "members": [{"member": "H", "r²SCAN": -0.15, "HSE06": -0.4, "rev-vdW-DF2": 0.05}, {"member": "Li", "r²SCAN": -1.33, "HSE06": -1.4, "rev-vdW-DF2": -1.24}, {"member": "B", "r²SCAN": -2.07, "HSE06": -3.02, "rev-vdW-DF2": -1.48}, {"member": "C", "note": "The shift of VASP's values is 0.33 eV downwards.", "r²SCAN": 1.15, "rev-vdW-DF2": 1.71}, {"member": "N", "note": "The charge in mid-gap is +1 in r²SCAN, +2 in HSE06, +1 in rev-vdW-DF2. It was also given starting structures that our other runs suggested, which other members may have lacked. At a charge of −3 it has taken one O's site in r²SCAN, so the atom without a site is the host's.", "r²SCAN": 3.67, "HSE06": 3.4, "rev-vdW-DF2": 3.59}, {"member": "F", "note": "At a charge of +3 and +1 it has taken one O's site in r²SCAN, so the atom without a site is the host's.", "r²SCAN": -1.35, "HSE06": -0.88, "rev-vdW-DF2": -1.41}, {"member": "Na", "r²SCAN": -0.4, "HSE06": -0.33, "rev-vdW-DF2": -0.12}, {"member": "Mg", "r²SCAN": -1.62, "HSE06": -1.82, "rev-vdW-DF2": -1.36}, {"member": "Al", "r²SCAN": -2.58, "HSE06": -3.6, "rev-vdW-DF2": -1.92}, {"member": "Si", "note": "The shift of VASP's values is 0.23 eV downwards.", "r²SCAN": -2.61, "HSE06": -4.1, "rev-vdW-DF2": -1.59}, {"member": "P", "r²SCAN": -1.22, "rev-vdW-DF2": 0.03}, {"member": "Cl", "note": "The charge in mid-gap is −1 in r²SCAN, +1 in HSE06, −1 in rev-vdW-DF2. It was also given starting structures that our other runs suggested, which other members may have lacked. At a charge of +3 and +1 it has taken one O's site in r²SCAN, so the atom without a site is the host's.", "r²SCAN": 3.67, "HSE06": 3.68, "rev-vdW-DF2": 3.21}, {"member": "Ar", "note": "It has no larger supercell. It was also given starting structures that our other runs suggested, which other members may have lacked. At a charge of +2 it has taken one O's site in r²SCAN, so the atom without a site is the host's. Its charges are probably the host's.", "r²SCAN": 5.35, "HSE06": 5.47, "rev-vdW-DF2": 5.03}, {"member": "K", "r²SCAN": 1.9, "HSE06": 1.98, "rev-vdW-DF2": 1.93}, {"member": "Ti", "note": "HSE06's value rests on elemental Ti, and a hybrid is poorly suited to a metal with partly filled d bands. The shift of VASP's values is 0.30 eV downwards.", "r²SCAN": -3.48, "HSE06": -4.53, "rev-vdW-DF2": -2.72}, {"member": "Cr", "r²SCAN": -0.86, "rev-vdW-DF2": 0.01}, {"member": "Mn", "note": "HSE06's value rests on elemental Mn, and a hybrid is poorly suited to a magnetic metal.", "r²SCAN": -0.31, "HSE06": -1.18, "rev-vdW-DF2": 0.59}, {"member": "Fe", "note": "The charge in mid-gap is +2 in r²SCAN, +2 in HSE06, +1 in rev-vdW-DF2. HSE06's value rests on elemental Fe, and a hybrid is poorly suited to a magnetic metal.", "r²SCAN": 0.74, "HSE06": -0.24, "rev-vdW-DF2": 1.18}, {"member": "Co", "note": "HSE06's value rests on elemental Co, and a hybrid is poorly suited to a magnetic metal.", "r²SCAN": 0.47, "HSE06": -0.65, "rev-vdW-DF2": 1.25}, {"member": "Ni", "note": "The charge in mid-gap is +2 in r²SCAN, +1 in rev-vdW-DF2.", "r²SCAN": 1.18, "rev-vdW-DF2": 1.81}, {"member": "Cu", "r²SCAN": 1.76, "HSE06": 1.5, "rev-vdW-DF2": 1.83}, {"member": "Zn", "r²SCAN": 0.54, "HSE06": 0.12, "rev-vdW-DF2": 0.87}, {"member": "As", "r²SCAN": 2.39, "HSE06": 1.77, "rev-vdW-DF2": 2.57}, {"member": "Mo", "r²SCAN": -0.88, "rev-vdW-DF2": -0.74}, {"member": "Pd", "note": "HSE06's value rests on elemental Pd, and a hybrid is poorly suited to a metal with partly filled d bands.", "r²SCAN": 2.8, "HSE06": 2.17, "rev-vdW-DF2": 3.06}, {"member": "Ag", "r²SCAN": 2.83, "rev-vdW-DF2": 2.94}, {"member": "Ta", "note": "The charge in mid-gap is +5 in r²SCAN, +4 in rev-vdW-DF2. The shift of VASP's values is 0.36 eV downwards.", "r²SCAN": -2.77, "rev-vdW-DF2": -1.95}, {"member": "W", "note": "The charge in mid-gap is +4 in r²SCAN, +2 in rev-vdW-DF2. The shift of VASP's values is 0.29 eV downwards.", "r²SCAN": -0.7, "rev-vdW-DF2": -0.45}, {"member": "Pt", "r²SCAN": 3.29, "rev-vdW-DF2": 3.53}, {"member": "Au", "note": "The charge in mid-gap is +1 in r²SCAN, +3 in HSE06, +1 in rev-vdW-DF2.", "r²SCAN": 4.54, "HSE06": 4.29, "rev-vdW-DF2": 4.49}], "agreement": {"margin": 0.1, "all methods": {"on_each_member's_sign": {"agree": 24, "disagree": 3, "too_close_to_tell": 3}, "on_each_pair's_order": {"agree": 403, "disagree": 17, "too_close_to_tell": 15}}, "rev-vdW-DF2 against r²SCAN": {"on_each_member's_sign": {"agree": 26, "disagree": 1, "too_close_to_tell": 3}, "on_each_pair's_order": {"agree": 410, "disagree": 7, "too_close_to_tell": 18}, "mean_difference": 0.358, "mean_absolute_difference_as_percent_of_the_mean_size": 21.7, "mean_absolute_difference_in_changes_between_members_as_percent_of_their_mean_size": 17.0}, "HSE06 against r²SCAN": {"on_each_member's_sign": {"agree": 19, "disagree": 2}, "on_each_pair's_order": {"agree": 198, "disagree": 5, "too_close_to_tell": 7}, "mean_difference": -0.462, "mean_absolute_difference_as_percent_of_the_mean_size": 25.6, "mean_absolute_difference_in_changes_between_members_as_percent_of_their_mean_size": 20.1}}}, {"quantity": "its charge with the Fermi level in mid-gap", "methods_and_checks": ["Each member is one guest atom in a supercell at one k-point, corrected for the cell's size, and usually by a larger cell in r²SCAN, which in narrow gaps has four. With VASP its structures were searched for in PBEsol and relaxed in r²SCAN, with rVV10 where that is named. The hybrids HSE06 and DD-RSH-CAM, in our DFT code, start mainly from those and from each other's, and r²SCAN's levels are set against HSE06's band edges, so the three aren't independent. Spin–orbit coupling is left out. Where an element has several sites, members may be on different ones. A value that isn't settled is left out, and the members' own records have further doubts. On 104 measured levels r²SCAN was 14% of the gap off on average, which passed our mark. It missed on 3d metals on a site and in Ge. On 105 measured levels HSE06 was 13% of the gap off on average, which passed our mark. It missed on 3d metals on a site, on interstitials and in Ge. On 98 measured levels DD-RSH-CAM was 16% of the gap off on average, which passed our mark. It missed on 3d metals on a site, on interstitials, in Ge, on single acceptors, on interstitial hydrogen and on 3d metals. The tests of the method as it's run here weren't blind: the calculation, and our rules for which values count, were refined after results on those cases had been seen, though nothing was fitted to them. In earlier blind tests against measurement, all three passed our mark on hydrogen and missed it on single donors, and r²SCAN passed it on 3d metals and missed it on single acceptors. In the tallies, a charge of 0 or two equal charges count as too close to tell."], "members": [{"member": "H", "r²SCAN": 1.0, "HSE06": 1.0, "DD-RSH-CAM": 1.0}, {"member": "Li", "r²SCAN": 1.0, "HSE06": 1.0, "DD-RSH-CAM": 1.0}, {"member": "B", "r²SCAN": 3.0, "HSE06": 3.0, "DD-RSH-CAM": 3.0}, {"member": "C", "r²SCAN": 4.0}, {"member": "N", "note": "It was also given starting structures that our other runs suggested, which other members may have lacked. At a charge of −3 it has taken one O's site in r²SCAN, so the atom without a site is the host's.", "r²SCAN": 1.0, "HSE06": 2.0, "DD-RSH-CAM": 1.0}, {"member": "F", "note": "At a charge of +3 and +1 it has taken one O's site in r²SCAN, so the atom without a site is the host's.", "r²SCAN": -1.0, "HSE06": -1.0, "DD-RSH-CAM": -1.0}, {"member": "Na", "r²SCAN": 1.0, "HSE06": 1.0}, {"member": "Mg", "r²SCAN": 2.0, "HSE06": 2.0}, {"member": "Al", "r²SCAN": 3.0, "HSE06": 3.0}, {"member": "Si", "r²SCAN": 4.0, "HSE06": 4.0}, {"member": "P", "r²SCAN": 5.0, "DD-RSH-CAM": 5.0}, {"member": "Cl", "note": "It was also given starting structures that our other runs suggested, which other members may have lacked. At a charge of +3 and +1 it has taken one O's site in r²SCAN, so the atom without a site is the host's.", "r²SCAN": -1.0, "HSE06": 1.0, "DD-RSH-CAM": -1.0}, {"member": "Ar", "note": "It has no larger supercell. It was also given starting structures that our other runs suggested, which other members may have lacked. At a charge of +2 it has taken one O's site in r²SCAN, so the atom without a site is the host's. Its charges are probably the host's.", "r²SCAN": 0.0, "HSE06": 0.0}, {"member": "K", "r²SCAN": 1.0, "HSE06": 1.0, "DD-RSH-CAM": 1.0}, {"member": "Ti", "r²SCAN": 4.0, "HSE06": 4.0, "DD-RSH-CAM": 4.0}, {"member": "Cr", "r²SCAN": 3.0}, {"member": "Mn", "r²SCAN": 3.0, "HSE06": 3.0, "DD-RSH-CAM": 2.0}, {"member": "Fe", "r²SCAN": 2.0, "HSE06": 2.0, "DD-RSH-CAM": 2.0}, {"member": "Co", "r²SCAN": 2.0, "HSE06": 2.0, "DD-RSH-CAM": 2.0}, {"member": "Ni", "r²SCAN": 2.0}, {"member": "Cu", "r²SCAN": 1.0, "HSE06": 1.0, "DD-RSH-CAM": 2.0}, {"member": "Zn", "r²SCAN": 2.0, "HSE06": 2.0, "DD-RSH-CAM": 2.0}, {"member": "As", "r²SCAN": 3.0, "HSE06": 3.0, "DD-RSH-CAM": 3.0}, {"member": "Mo", "r²SCAN": 2.0}, {"member": "Pd", "r²SCAN": 2.0, "HSE06": 2.0, "DD-RSH-CAM": 2.0}, {"member": "Ag", "r²SCAN": 1.0}, {"member": "Ta", "r²SCAN": 5.0}, {"member": "W", "r²SCAN": 4.0}, {"member": "Pt", "r²SCAN": 2.0}, {"member": "Au", "r²SCAN": 1.0, "HSE06": 3.0, "DD-RSH-CAM": 1.0}], "agreement": {"all methods": {"on_each_member's_sign": {"agree": 20, "disagree": 1, "too_close_to_tell": 1}, "on_each_pair's_order": {"agree": 158, "disagree": 8, "too_close_to_tell": 60}}, "HSE06 against r²SCAN": {"on_each_member's_sign": {"agree": 19, "disagree": 1, "too_close_to_tell": 1}, "on_each_pair's_order": {"agree": 151, "disagree": 6, "too_close_to_tell": 53}, "mean_difference": 0.238, "mean_absolute_difference_as_percent_of_the_mean_size": 12.8, "mean_absolute_difference_in_changes_between_members_as_percent_of_their_mean_size": 27.9}, "DD-RSH-CAM against r²SCAN": {"on_each_member's_sign": {"agree": 17, "disagree": 0}, "on_each_pair's_order": {"agree": 102, "disagree": 0, "too_close_to_tell": 34}, "mean_difference": 0.0, "mean_absolute_difference_as_percent_of_the_mean_size": 5.9, "mean_absolute_difference_in_changes_between_members_as_percent_of_their_mean_size": 13.4}}}, {"quantity": "the distance from the guest to its nearest atom at that charge, in Å", "methods_and_checks": ["It is VASP's, in the first supercell, after a search in PBEsol, and wasn't checked against measurement. Each functional relaxes from the last one's structure, and stops once it's predicted to gain under 8 meV more (16 in r²SCAN, after its first step), so distances may be a few hundredths of an Å off its own minimum, or still the last one's."], "members": [{"member": "H", "r²SCAN": 0.96}, {"member": "Li", "r²SCAN": 2.29}, {"member": "B", "r²SCAN": 1.37}, {"member": "C", "r²SCAN": 1.28}, {"member": "N", "note": "It was also given starting structures that our other runs suggested, which other members may have lacked. At a charge of −3 it has taken one O's site in r²SCAN, so the atom without a site is the host's.", "r²SCAN": 1.42}, {"member": "F", "note": "At a charge of +3 and +1 it has taken one O's site in r²SCAN, so the atom without a site is the host's.", "r²SCAN": 2.46}, {"member": "Na", "r²SCAN": 2.35}, {"member": "Mg", "r²SCAN": 2.25}, {"member": "Al", "r²SCAN": 1.82}, {"member": "Si", "r²SCAN": 1.65}, {"member": "P", "r²SCAN": 1.52}, {"member": "Cl", "note": "It was also given starting structures that our other runs suggested, which other members may have lacked. At a charge of +3 and +1 it has taken one O's site in r²SCAN, so the atom without a site is the host's.", "r²SCAN": 2.53}, {"member": "Ar", "note": "It has no larger supercell. It was also given starting structures that our other runs suggested, which other members may have lacked. At a charge of +2 it has taken one O's site in r²SCAN, so the atom without a site is the host's. Its charges are probably the host's.", "r²SCAN": 2.5}, {"member": "K", "r²SCAN": 2.44}, {"member": "Ti", "r²SCAN": 1.89}, {"member": "Cr", "r²SCAN": 1.98}, {"member": "Mn", "r²SCAN": 1.94}, {"member": "Fe", "r²SCAN": 2.24}, {"member": "Co", "r²SCAN": 2.24}, {"member": "Ni", "r²SCAN": 2.15}, {"member": "Cu", "r²SCAN": 2.29}, {"member": "Zn", "r²SCAN": 2.11}, {"member": "As", "r²SCAN": 1.9}, {"member": "Mo", "r²SCAN": 2.2}, {"member": "Pd", "r²SCAN": 2.06}, {"member": "Ag", "r²SCAN": 2.39}, {"member": "Ta", "r²SCAN": 1.93}, {"member": "W", "r²SCAN": 2.12}, {"member": "Pt", "r²SCAN": 2.05}, {"member": "Au", "r²SCAN": 2.4}]}]}